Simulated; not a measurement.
{"formula": "PtSi", "space_group": "Pnma", "property": "relaxed structure and ground state", "method": {"name": "r²SCAN+rVV10", "program": "dft", "spin_orbit_shift_from": {"band gap": "r²SCAN+rVV10+SOC", "formation energy": "r²SCAN+rVV10+SOC"}, "in_general": "The crystal is relaxed with density functional theory in a plane-wave PAW code, using r²SCAN+rVV10, with spin. That is r²SCAN, a meta-GGA functional, with the nonlocal rVV10 term for dispersion forces. DFT starts from a learned potential's guess (PET-MAD or PET-OMat) where that lies near the starting structure, and from the starting structure too where the guess goes far. A few collinear magnetic orders are tried wherever a moment survives, and the relaxation keeps the starting symmetry unless such an order lowers it. All this is at 0 K, for perfectly ordered crystals, without zero-point energy, spin–orbit coupling or a Hubbard U."}, "structure": {"cell": {"a": 5.596, "b": 3.601, "c": 5.935}, "sites": [["Pt", "4c", 0.0054, 0.25, 0.1931], ["Si", "4c", 0.3227, 0.25, 0.9174]], "relaxed_in": "r²SCAN+rVV10", "starting_structure": "a measured one from the Crystallography Open Database", "before_relaxation": {"space_group": "Pnma", "cell": {"a": 5.577, "b": 3.587, "c": 5.916}, "sites": [["Pt", "4c", 0.0044, 0.25, 0.1922], ["Si", "4c", 0.323, 0.25, 0.917]]}}, "values": {"volume_Å3_per_atom": 14.95, "density_g_per_cm3": 12.39, "formation_energy_eV_per_atom": -0.685, "cohesive_energy_eV_per_atom": 6.15, "band_gap_eV": 0.0, "formation_energy_with_spin_orbit_eV_per_atom": -0.66, "band_gap_with_spin_orbit_eV": 0.0, "magnetic_order": "none"}, "measured": ["Measured at an unlisted temperature: a = 5.577 Å, b = 3.587 Å and c = 5.916 Å (Graeber et al., Acta Crystallographica B 29, 1991, 1973; COD 2106969). The relaxed volume is 1.1% larger. In the measured cell, the relaxed fractional coordinates put every atom within 0.01 Å of its measured place."], "notes_on_the_results": {"notes": ["Relaxed PtSi: space group Pnma, 8 atoms in the primitive cell, 14.95 Å³ per atom, 12.39 g/cm³", "Neighbours: Pt has 6 Si at 2.41 to 2.65 Å and 4 Pt (2 at 2.88 and 2 at 2.92 Å). Si has 6 Pt at 2.41 to 2.65 Å and 2 Si at 2.85 Å.", "Formation energy: −0.685 eV per atom, from fcc Pt (space group Fm-3m) and Si (space group Fd-3m).", "Cohesive energy: 6.15 eV per atom, from free atoms. The elements' own are Pt 6.12, Si 4.82. The calculated values leave out spin–orbit coupling, which lowers the cohesive energy of this crystal by 0.30 eV per atom, to 5.85. That estimate combines the change in its formation energy with those in the elements' own cohesive energies.", "Magnetism: no moments. No lower state came from starting with parallel spins.", "Band gap (r²SCAN+rVV10): none, so it is a metal. Its electrons could fill whole bands, but these overlap the next by at least 1.70 eV. The density of states at the Fermi level, averaged over about 0.1 eV, is 0.22 per eV per atom.", "In r²SCAN+rVV10 it is a metal with spin–orbit coupling and without it. The coupling raises the density of states at the Fermi level by 0.01 per eV per atom, to 0.23.", "In r²SCAN+rVV10 the coupling raises the formation energy by 0.025 eV per atom, to −0.660."]}, "run_times": {"this_calculation": ["r²SCAN+rVV10 single point, 5 runs (8 atoms): from 6 s (72 k-points, spin-polarised) to 21 s (756 k-points) on 4 vCPUs (Intel Xeon), summing to 59 s.", "r²SCAN+rVV10 relaxation, 2 runs (8 atoms): 7 s (320 k-points, 6 steps) and 13 s (756 k-points, 5 steps) on 16 vCPUs (Intel Xeon).", "r²SCAN+rVV10 single point with band energies (8 atoms, 400 k-points, bands at 307 k-points): 7 s on 16 vCPUs (Intel Xeon).", "r²SCAN+rVV10 single point with density of states (8 atoms, 250 k-points, 2,000-point k-mesh for the density of states): 8 s on 16 vCPUs (Intel Xeon).", "r²SCAN+rVV10+SOC single point with density of states (8 atoms, 250 k-points, 2,000-point k-mesh for the density of states): 25 s on 16 vCPUs (Intel Xeon).", "Together these used 20 vCPU-minutes."]}}